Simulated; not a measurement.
{"formula": "InNbO4", "space_group": "P2/c", "property": "the elastic constants, and the bulk, shear and Young's moduli", "method": {"name": "small strains, starting from the crystal as relaxed in LAK", "program": "VASP 6.6.1", "run_in": "LAK", "as_run": ["VASP strained the relaxed crystal, in LAK."], "in_general": "The cell is strained slightly along each independent direction, its atoms are relaxed, and the elastic constants are read from the stresses, in the ground state's own method and magnetic order. The moduli are Hill's means for a dense polycrystal at 0 K. They say how a perfect crystal gives at first, and nothing of when it yields or breaks. Our DFT code, VASP or ABINIT gives the forces and stresses, and our own scripts fit the constants to them. Outside our DFT code they also relax the atoms, and they correct VASP's stress for its cutoff."}, "notes": ["VASP strained the relaxed crystal, in LAK."], "structure": {"cell": {"a": 4.901, "b": 5.844, "c": 5.185, "beta": 90.96}, "sites": [["In", "2e", 0, 0.1852, 0.25], ["Nb", "2f", 0.5, 0.6828, 0.25], ["O", "4g", 0.2409, 0.1176, 0.5981], ["O", "4g", 0.2855, 0.3977, 0.0588]], "relaxed_in": "LAK", "starting_structure": "a measured one from the Crystallography Open Database"}, "values": {"bulk_modulus_in_GPa": 175, "shear_modulus_in_GPa": 63, "Young's_modulus_in_GPa": 169}, "notes_on_the_results": {"notes": ["Elastic constants in GPa (atoms relaxed under strains of about 1%, x along a and y in the plane of a and b): C₁₁ = 267, C₁₂ = 146, C₁₃ = 154, C₂₂ = 234, C₂₃ = 104, C₃₃ = 285, C₄₄ = 68.6, C₅₅ = 94.3, C₆₆ = 47.2, C₁₅ = 1.5, C₂₅ = −11.7, C₃₅ = 16.8, C₄₆ = −17.6.", "A polycrystal, by Hill's mean: bulk modulus 175 GPa, shear modulus 63.2 GPa, Young's modulus 169 GPa, Poisson's ratio 0.34."]}, "run_times": {"this_calculation": ["The learned potential PET-OMat, finite-difference Hessian to precondition DFT's relaxation, 9 runs (12 atoms): 9 to 11 s each on 4 vCPUs (AMD EPYC), summing to 91 s.", "VASP, LAK relaxation in a fixed cell for the elastic constants, 9 runs (12 atoms, 120 k-points): from 2.8 min (3 steps) to 8.4 min (5 steps) on 16 vCPUs (AMD EPYC), summing to 55 min.", "Together these used 15 vCPU-hours."]}}